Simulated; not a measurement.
{"formula": "YZn3Mn4O12", "space_group": "Im-3", "property": "band gap", "method": {"name": "HSE06, without phonons or spin–orbit coupling", "program": "dft", "known_error": "In our tests HSE06 and r²SCAN disagreed on which magnets are half-metals, as on Co₂MnSi and Co₂FeSi, and we have no test of one spin's gap against measurement."}, "notes": ["HSE06 exaggerates a metal's splitting of the spins, and can make a half-metal of one that really has no such gap, or no moments.", "The calculation keeps the crystal's symmetry, so it could miss a gap that needs orbitals or charges to order, or atoms to pair.", "The remaining notes are on the crystal's structure and ground state.", "r²SCAN+U can choose the wrong magnetic order, or give one to a crystal that really has none."], "caution": "The crystal's structure or ground state is in some doubt; see the notes after the results.", "structure": {"cell": {"a": 7.313}, "sites": [["Y", "2a", 0, 0, 0], ["Zn", "6b", 0, 0.5, 0.5], ["Mn", "8c", 0.25, 0.25, 0.25], ["O", "24g", 0, 0.183, 0.2951]], "relaxed_in": "r²SCAN+U (U = 1.7 eV on Mn)", "starting_structure": "a calculated one from the Open Quantum Materials Database"}, "values": {"band_gap_eV": 0.0, "gap_of_one_spin_eV": 3.74, "sizes_of_the_largest_moments_within_atomic_spheres_μB": {"Mn": 2.92}}, "ground_state": {"method": "r²SCAN+U", "program": "dft", "energy_above_hull_meV_per_atom": 89, "band_gap_eV": 0.0, "magnetic_order": "ferromagnetic"}, "notes_on_the_results": {"notes": ["It is a half-metal in HSE06: the minority spin has a gap of 3.74 eV, with the Fermi level about 2.0 eV above the gap's lower edge.", "In r²SCAN+U it is a half-metal too.", "The remaining notes are on the crystal's structure and ground state.", "The crystal comes out as a metal with its U, which suits insulators: a U favours moments, and an order of charges or orbitals that would open a gap can be missed."]}, "run_times": {"this_property": ["HSE06 single point with band energies, 2 runs (20 atoms, 5×5×5 k-mesh, bands at 5 k-points, spin-polarised): 57 to 97 s each on 16 vCPUs.", "PBEsol+U single point, 6 runs (20 atoms, 3×3×3 k-mesh, spin-polarised): 10 to 17 s each on 4 vCPUs (Intel Xeon), summing to 82 s.", "PBEsol+U search for the lowest filling of the orbitals (20 atoms, 3×3×3 k-mesh, spin-polarised, light settings): 8 s on 4 vCPUs (Intel Xeon).", "Together these used 47 vCPU-minutes."]}}